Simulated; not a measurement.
{"formula": "Sr3Mn2UO9", "space_group": "P-3m1", "property": "band gap", "method": {"name": "HSE06, without phonons or spin–orbit coupling", "program": "dft"}, "notes": ["HSE06 exaggerates a metal's splitting of the spins, and can make a half-metal of one that really has no such gap, or no moments.", "The calculation keeps the crystal's symmetry, so it could miss a gap that needs orbitals or charges to order, or atoms to pair.", "The remaining notes are on the crystal's structure and ground state.", "r²SCAN+U can choose the wrong magnetic order, or give one to a crystal that really has none."], "caution": "Some of these results are doubtful; see the notes after them.", "values": {"band_gap_eV": 0.0, "gap_of_one_spin_eV": 3.75, "sizes_of_the_largest_moments_within_atomic_spheres_μB": {"Mn": 3.5, "U": 0.15}}, "structure": {"cell": {"a": 5.667, "c": 7.124}, "sites": [["Sr", "1a", 0, 0, 0], ["Sr", "2d", "1/3", "2/3", 0.2887], ["Mn", "2d", "1/3", "2/3", 0.8454], ["U", "1b", 0, 0, 0.5], ["O", "3e", 0.5, 0, 0], ["O", "6i", 0.1679, 0.8321, 0.6745]], "relaxed_in": "r²SCAN+U (U = 1.7 eV on Mn and 1 eV on uranium)", "starting_structure": "a calculated one from the Alexandria database"}, "ground_state": {"method": "r²SCAN+U", "program": "dft", "energy_above_hull_meV_per_atom": 30, "band_gap_eV": 0.0, "band_gap_with_spin_orbit_eV": 0.0, "magnetic_order": "ferromagnetic", "kind_of_order_is_decided_in_this_method": false}, "notes_on_the_results": {"notes": ["The valence and conduction bands overlap, by at least 0.07 eV.", "It is a half-metal in HSE06: the minority spin has a gap of 3.75 eV, with the Fermi level about 2.4 eV above the gap's lower edge.", "In r²SCAN+U it is a half-metal too.", "The remaining notes are on the crystal's structure and ground state.", "The magnetic order is undecided, since the lowest states are too close to rank with confidence.", "The Mn ions lie on a symmetry axis and, by a rough count from the net moment, may have their d level partly filled, and no run started from a Jahn–Teller distortion that alternates from ion to ion. So r²SCAN+U could have missed a gap that needs such a distortion, or an order of the orbitals or charges.", "The crystal comes out as a metal with its U, which suits insulators: a U favours moments, and an order of charges or orbitals that would open a gap can be missed."], "on_the_method": {"known_error": "In our tests HSE06 and r²SCAN disagreed on which magnets are half-metals, as on Co₂MnSi and Co₂FeSi, and we have no test of one spin's gap against measurement."}}, "run_times": {"this_property": ["HSE06 single point with band energies, 4 runs (15 atoms, 100 k-points, bands at 7 k-points, spin-polarised): 3.0 to 8.1 min each on 16 vCPUs, summing to 25 min.", "PBEsol+U single point, 7 runs (15 atoms, 18 k-points, spin-polarised): 11 to 23 s each on 4 vCPUs (Intel Xeon), summing to 2.0 min.", "PBEsol+U search for the lowest filling of the orbitals (15 atoms, 18 k-points, spin-polarised, light settings): 86 s on 4 vCPUs (Intel Xeon).", "Together these used 6.8 vCPU-hours."]}}